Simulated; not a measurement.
{"formula": "C18H11IN2O", "space_group": "P-1", "property": "band gap", "method": {"name": "HSE06, without phonons or spin–orbit coupling, but for the values that name the coupling", "program": "dft", "known_error": ""}, "notes": ["HSE06's band edges were sought on its k-mesh, at points where the ground state's bands lie at or near their edges, and where its own levels pointed to a narrower gap. So a place that symmetry doesn't fix is usually taken from those bands, and is only rough.", "The change that spin–orbit coupling makes to the gap is from HSE06 made self-consistent with it.", "Coordinates of k are in the reciprocal axes of the conventional cell."], "structure": {"cell": {"a": 7.082, "b": 8.26, "c": 13, "alpha": 95.95, "beta": 100.73, "gamma": 111.23}, "sites": [["C", "2i", 0.1142, 0.3762, 0.2805], ["C", "2i", 0.1337, 0.3966, 0.1763], ["C", "2i", 0.1385, 0.5162, 0.355], ["C", "2i", 0.1779, 0.5598, 0.1485], ["C", "2i", 0.2059, 0.7025, 0.2255], ["C", "2i", 0.2242, 0.8456, 0.3855], ["C", "2i", 0.2325, 0.8734, 0.4986], ["C", "2i", 0.2585, 0.0523, 0.6652], ["C", "2i", 0.2511, 0.8826, 0.2272], ["C", "2i", 0.2679, 0.2082, 0.8394], ["C", "2i", 0.2674, 0.0495, 0.5597], ["C", "2i", 0.2811, 0.2064, 0.7321], ["C", "2i", 0.2909, 0.3607, 0.9028], ["C", "2i", 0.3073, 0.2087, 0.5191], ["C", "2i", 0.3187, 0.3655, 0.6905], ["C", "2i", 0.3271, 0.5177, 0.8615], ["C", "2i", 0.333, 0.3616, 0.5834], ["C", "2i", 0.3411, 0.5206, 0.7577], ["H", "2i", 0.0785, 0.2484, 0.3036], ["H", "2i", 0.1191, 0.5078, 0.4346], ["H", "2i", 0.1115, 0.2829, 0.1186], ["H", "2i", 0.192, 0.5822, 0.0691], ["H", "2i", 0.2343, 0.9317, 0.6966], ["H", "2i", 0.2365, 0.0856, 0.8695], ["H", "2i", 0.281, 0.3611, 0.985], ["H", "2i", 0.3203, 0.2085, 0.4376], ["H", "2i", 0.3439, 0.6371, 0.9125], ["H", "2i", 0.3654, 0.4838, 0.5529], ["H", "2i", 0.3686, 0.6409, 0.7253], ["O", "2i", 0.2095, 0.747, 0.5454], ["N", "2i", 0.188, 0.68, 0.3281], ["N", "2i", 0.2609, 0.9659, 0.3217], ["I", "2i", 0.3015, -0.0013, 0.0957]], "relaxed_in": "r²SCAN+rVV10", "starting_structure": "a measured one from the Crystallography Open Database"}, "values": {"band_gap_eV": 2.75, "gap_type": "indirect", "valence_top_at": "Γ", "conduction_bottom_at": "near k = (0, 0.33, −0.22)", "least_direct_gap_eV": 2.78, "least_direct_gap_at": "Γ", "band_gap_with_spin_orbit_eV": 2.74, "least_direct_gap_with_spin_orbit_eV": 2.77}, "ground_state": {"method": "r²SCAN+rVV10", "program": "dft", "energy_above_hull_meV_per_atom": 262, "band_gap_eV": 2.16, "band_gap_with_spin_orbit_eV": 2.15, "magnetic_order": "none"}, "notes_on_the_results": {"notes": ["At their nearest, the two edges' k-points lie 0.28 Å⁻¹ apart.", "The remaining notes are on the crystal's structure and ground state.", "Its volume ends 9% smaller than in the measured structure from which it began. The calculation leaves out thermal and zero-point expansion."]}, "run_times": {"this_property": ["HSE06 single point with band energies (66 atoms, 18 k-points, bands at 7 k-points): 2.1 min on 32 vCPUs (Intel Xeon).", "HSE06 single point with band energies (66 atoms, 6 k-points, bands at 1 k-point): 69 s on 16 vCPUs (Intel Xeon).", "HSE06+SOC single point with band energies (66 atoms, 6 k-points, bands at 1 k-point): 2.2 min on 32 vCPUs (Intel Xeon).", "Together these used 2.6 vCPU-hours."]}}